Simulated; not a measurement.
{"material": "amorphous Y₀.₇La₀.₃O₀.₉₁N₀.₃₉ on GaN", "family": "amorphous insulators on GaN and silicon carbide", "design": {"channel": "GaN", "host": "Y", "guest": "La", "share": 0.3, "nitrogen": 0.3}, "what": "one periodic stack of amorphous Y₀.₇La₀.₃O₀.₉₁N₀.₃₉ and GaN(0001), with two interfaces", "formula": "Ga120La13Y30H18N139O45", "method": "Quenched from the melt with the learned potential PET-MAD, and partly relaxed in r²SCAN with the channel's inner planes held. The barriers use this stack's line-up, HSE06 edges for the channel, and dielectric-dependent PBE0 edges for the vibrating glass. The channel is two mirrored halves, whose backs are capped with hydrogen and face each other across a gap.", "check_against_measurements": {"summary": "Barriers for holes were compared with 18 photoemission values from three groups, mostly of simple oxides on GaN. A change of insulator within one group's values was 0.63 eV off, against 1.03 eV for predicting no change, but among the metal oxides alone it was hardly better than predicting no change. Barriers for electrons failed the same check (1.6 eV off, no better than no change), and oxynitrides, the interface's own dipole and the other properties are unchecked.", "properties": {"barrier for holes": {"bar": "missed, with an error in a change of 0.63 eV, where 0.5 was allowed and predicting no change gives 1.03", "least_change_taken_as_resolved": "0.65 eV"}}, "failed": {"barrier for electrons": "an error in a change of 1.63 eV, against a bar of 0.50 and 1.60 for predicting no change"}}, "known_limit": "Against 12 measured cases on GaN and SiC, ten of this method's conduction edges were within about 0.8 eV, as often high as low. MgO's was about 3 eV too low, and that of an oxide of Al and Ti 1.5 eV too high. So a change in the barrier for electrons between insulators was no better than predicting none.", "caveats": ["By our own rule, a cell is partly crystallised if its cations' strongest Bragg peak is over half a perfect crystal's. Glassy ones have 0.15 to 0.4 of it, and some lie between.", "The hybrid's gaps of these glasses can miss those of real films by about 2 eV either way. Silica's is 9.9 eV against a measured 8.9 (Afanas'ev and Stesmans, 2000), and MgO's barriers on GaN are 2.3 eV for holes and 0.1 for electrons, against a measured 1.2 and 2.8 (Supardan and colleagues, 2019)."], "quench_ps": 13.8, "partly_crystallised": false, "strongest_bragg_peak_of_the_cations": 0.297, "barriers_ev": {"electrons": 0.308, "holes": -0.102}, "r2scan_gap_at_one_k_point_ev": 1.697, "largest_force_left_ev_angstrom": 0.097, "structure_from_learned_potential": {"lattice_angstrom": [[9.567, 5.524, 0.0], [-9.567, 5.524, 0.0], [0.0, 0.0, 48.788]], "sites_fractional": [["Ga", 0.0004, 0.4998, 0.5672], ["Ga", 0.1683, 0.8336, 0.5745], ["Ga", 0.0177, 0.0098, 0.5747], ["Ga", 0.1674, 0.3523, 0.5772], ["Ga", 0.3586, 0.6848, 0.5758], ["Ga", 0.3082, 0.1672, 0.574], ["Ga", 0.4941, 0.4966, 0.5751], ["Ga", 0.6445, 0.8235, 0.5776], ["Ga", 0.5007, 0.0138, 0.5783], ["Ga", 0.6617, 0.3344, 0.5761], ["Ga", 0.8371, 0.673, 0.5755], ["Ga", 0.8309, 0.1618, 0.5748], ["N", 0.1739, 0.6675, 0.5627], ["N", 0.3295, 0.0066, 0.5628], ["N", 0.1606, 0.1864, 0.5586], ["N", 0.3361, 0.5095, 0.5615], ["N", 0.5028, 0.8546, 0.5597], ["N", 0.492, 0.3276, 0.5625], ["N", 0.6655, 0.666, 0.5634], ["N", 0.8311, 0.9905, 0.5648], ["N", 0.6692, 0.1728, 0.5626], ["N", 0.8323, 0.503, 0.5619], ["N", 0.003, 0.8354, 0.5617], ["N", 0.9941, 0.331, 0.5608], ["Ga", 0.1703, 0.6688, 0.5213], ["Ga", 0.3346, 0.0015, 0.5225], ["Ga", 0.1663, 0.1691, 0.5204], ["Ga", 0.3329, 0.5003, 0.522], ["Ga", 0.5008, 0.8364, 0.5212], ["Ga", 0.4986, 0.3323, 0.5223], ["Ga", 0.6661, 0.667, 0.5227], ["Ga", 0.8326, 0.9975, 0.5232], ["Ga", 0.6663, 0.1665, 0.5225], ["Ga", 0.831, 0.4999, 0.5212], ["Ga", 0.0003, 0.8338, 0.5218], ["Ga", 0.0, 0.3304, 0.5209], ["N", 0.0, 0.5, 0.5087], ["N", 0.1667, 0.8333, 0.5087], ["N", 0.0, 0.0, 0.5087], ["N", 0.1667, 0.3333, 0.5087], ["N", 0.3333, 0.6667, 0.5087], ["N", 0.3333, 0.1667, 0.5087], ["N", 0.5, 0.5, 0.5087], ["N", 0.6667, 0.8333, 0.5087], ["N", 0.5, 0.0, 0.5087], ["N", 0.6667, 0.3333, 0.5087], ["N", 0.8333, 0.6667, 0.5087], ["N", 0.8333, 0.1667, 0.5087], ["Ga", 0.0, 0.5, 0.4686], ["Ga", 0.1667, 0.8333, 0.4686], ["Ga", 0.0, 0.0, 0.4686], ["Ga", 0.1667, 0.3333, 0.4686], ["Ga", 0.3333, 0.6667, 0.4686], ["Ga", 0.3333, 0.1667, 0.4686], ["Ga", 0.5, 0.5, 0.4686], ["Ga", 0.6667, 0.8333, 0.4686], ["Ga", 0.5, 0.0, 0.4686], ["Ga", 0.6667, 0.3333, 0.4686], ["Ga", 0.8333, 0.6667, 0.4686], ["Ga", 0.8333, 0.1667, 0.4686], ["N", 0.1667, 0.6667, 0.4555], ["N", 0.3333, 1.0, 0.4555], ["N", 0.1667, 0.1667, 0.4555], ["N", 0.3333, 0.5, 0.4555], ["N", 0.5, 0.8333, 0.4555], ["N", 0.5, 0.3333, 0.4555], ["N", 0.6667, 0.6667, 0.4555], ["N", 0.8333, 1.0, 0.4555], ["N", 0.6667, 0.1667, 0.4555], ["N", 0.8333, 0.5, 0.4555], ["N", 0.0, 0.8333, 0.4555], ["N", 1.0, 0.3333, 0.4555], ["Ga", 0.1667, 0.6667, 0.4154], ["Ga", 0.3333, 1.0, 0.4154], ["Ga", 0.1667, 0.1667, 0.4154], ["Ga", 0.3333, 0.5, 0.4154], ["Ga", 0.5, 0.8333, 0.4154], ["Ga", 0.5, 0.3333, 0.4154], ["Ga", 0.6667, 0.6667, 0.4154], ["Ga", 0.8333, 1.0, 0.4154], ["Ga", 0.6667, 0.1667, 0.4154], ["Ga", 0.8333, 0.5, 0.4154], ["Ga", 0.0, 0.8333, 0.4154], ["Ga", 1.0, 0.3333, 0.4154], ["N", 0.0, 0.5, 0.4023], ["N", 0.1667, 0.8333, 0.4023], ["N", 0.0, 0.0, 0.4023], ["N", 0.1667, 0.3333, 0.4023], ["N", 0.3333, 0.6667, 0.4023], ["N", 0.3333, 0.1667, 0.4023], ["N", 0.5, 0.5, 0.4023], ["N", 0.6667, 0.8333, 0.4023], ["N", 0.5, 0.0, 0.4023], ["N", 0.6667, 0.3333, 0.4023], ["N", 0.8333, 0.6667, 0.4023], ["N", 0.8333, 0.1667, 0.4023], ["Ga", 0.0, 0.5, 0.3622], ["Ga", 0.1667, 0.8333, 0.3622], ["Ga", 0.0, 0.0, 0.3622], ["Ga", 0.1667, 0.3333, 0.3622], ["Ga", 0.3333, 0.6667, 0.3622], ["Ga", 0.3333, 0.1667, 0.3622], ["Ga", 0.5, 0.5, 0.3622], ["Ga", 0.6667, 0.8333, 0.3622], ["Ga", 0.5, 0.0, 0.3622], ["Ga", 0.6667, 0.3333, 0.3622], ["Ga", 0.8333, 0.6667, 0.3622], ["Ga", 0.8333, 0.1667, 0.3622], ["N", 0.1667, 0.6667, 0.349], ["N", 0.3333, 1.0, 0.349], ["N", 0.1667, 0.1667, 0.349], ["N", 0.3333, 0.5, 0.349], ["N", 0.5, 0.8333, 0.349], ["N", 0.5, 0.3333, 0.349], ["N", 0.6667, 0.6667, 0.349], ["N", 0.8333, 1.0, 0.349], ["N", 0.6667, 0.1667, 0.349], ["N", 0.8333, 0.5, 0.349], ["N", 0.0, 0.8333, 0.349], ["N", 1.0, 0.3333, 0.349], ["H", 0.3333, 1.0, 0.3281], ["H", 0.1667, 0.1667, 0.3281], ["H", 0.3333, 0.5, 0.3281], ["H", 0.5, 0.8333, 0.3281], ["H", 0.6667, 0.6667, 0.3281], ["H", 0.6667, 0.1667, 0.3281], ["H", 0.8333, 0.5, 0.3281], ["H", 0.0, 0.8333, 0.3281], ["H", 1.0, 0.3333, 0.3281], ["Ga", 0.0074, 0.4872, 0.999], ["Ga", 0.1467, 0.8157, 0.9986], ["Ga", 0.0101, 0.0179, 0.9979], ["Ga", 0.155, 0.3433, 0.0001], ["Ga", 0.3397, 0.6758, 0.9998], ["Ga", 0.3373, 0.1553, 0.9959], ["Ga", 0.4841, 0.4845, 0.9985], ["Ga", 0.6721, 0.8276, 1.0], ["Ga", 0.4948, 0.0021, 0.0072], ["Ga", 0.6752, 0.3475, 0.9963], ["Ga", 0.841, 0.6668, 0.0039], ["Ga", 0.8201, 0.1536, 0.0006], ["N", 0.1671, 0.6621, 0.0129], ["N", 0.3186, 0.9847, 0.014], ["N", 0.1796, 0.1803, 0.0117], ["N", 0.3309, 0.5049, 0.013], ["N", 0.5088, 0.8383, 0.0134], ["N", 0.5, 0.3276, 0.0113], ["N", 0.662, 0.6537, 0.012], ["N", 0.834, 0.9953, 0.0132], ["N", 0.662, 0.1725, 0.013], ["N", 0.845, 0.5017, 0.0134], ["N", 0.9977, 0.8429, 0.0137], ["N", 0.9836, 0.3171, 0.0158], ["Ga", 0.1665, 0.6662, 0.0529], ["Ga", 0.3293, 0.9986, 0.0539], ["Ga", 0.1691, 0.1689, 0.0521], ["Ga", 0.333, 0.5002, 0.0531], ["Ga", 0.501, 0.8324, 0.054], ["Ga", 0.4998, 0.3318, 0.0519], ["Ga", 0.6653, 0.6643, 0.0531], ["Ga", 0.8346, 0.9998, 0.0531], ["Ga", 0.6685, 0.1699, 0.0536], ["Ga", 0.8348, 0.4989, 0.0534], ["Ga", 0.0007, 0.836, 0.0536], ["Ga", 0.9986, 0.3317, 0.0544], ["N", 0.0, 0.5, 0.0664], ["N", 0.1667, 0.8333, 0.0664], ["N", 0.0, 0.0, 0.0664], ["N", 0.1667, 0.3333, 0.0664], ["N", 0.3333, 0.6667, 0.0664], ["N", 0.3333, 0.1667, 0.0664], ["N", 0.5, 0.5, 0.0664], ["N", 0.6667, 0.8333, 0.0664], ["N", 0.5, 0.0, 0.0664], ["N", 0.6667, 0.3333, 0.0664], ["N", 0.8333, 0.6667, 0.0664], ["N", 0.8333, 0.1667, 0.0664], ["Ga", 0.0, 0.5, 0.1065], ["Ga", 0.1667, 0.8333, 0.1065], ["Ga", 0.0, 0.0, 0.1065], ["Ga", 0.1667, 0.3333, 0.1065], ["Ga", 0.3333, 0.6667, 0.1065], ["Ga", 0.3333, 0.1667, 0.1065], ["Ga", 0.5, 0.5, 0.1065], ["Ga", 0.6667, 0.8333, 0.1065], ["Ga", 0.5, 0.0, 0.1065], ["Ga", 0.6667, 0.3333, 0.1065], ["Ga", 0.8333, 0.6667, 0.1065], ["Ga", 0.8333, 0.1667, 0.1065], ["N", 0.1667, 0.6667, 0.1196], ["N", 0.3333, 1.0, 0.1196], ["N", 0.1667, 0.1667, 0.1196], ["N", 0.3333, 0.5, 0.1196], ["N", 0.5, 0.8333, 0.1196], ["N", 0.5, 0.3333, 0.1196], ["N", 0.6667, 0.6667, 0.1196], ["N", 0.8333, 1.0, 0.1196], ["N", 0.6667, 0.1667, 0.1196], ["N", 0.8333, 0.5, 0.1196], ["N", 0.0, 0.8333, 0.1196], ["N", 1.0, 0.3333, 0.1196], ["Ga", 0.1667, 0.6667, 0.1597], ["Ga", 0.3333, 1.0, 0.1597], ["Ga", 0.1667, 0.1667, 0.1597], ["Ga", 0.3333, 0.5, 0.1597], ["Ga", 0.5, 0.8333, 0.1597], ["Ga", 0.5, 0.3333, 0.1597], ["Ga", 0.6667, 0.6667, 0.1597], ["Ga", 0.8333, 1.0, 0.1597], ["Ga", 0.6667, 0.1667, 0.1597], ["Ga", 0.8333, 0.5, 0.1597], ["Ga", 0.0, 0.8333, 0.1597], ["Ga", 1.0, 0.3333, 0.1597], ["N", 0.0, 0.5, 0.1728], ["N", 0.1667, 0.8333, 0.1728], ["N", 0.0, 0.0, 0.1728], ["N", 0.1667, 0.3333, 0.1728], ["N", 0.3333, 0.6667, 0.1728], ["N", 0.3333, 0.1667, 0.1728], ["N", 0.5, 0.5, 0.1728], ["N", 0.6667, 0.8333, 0.1728], ["N", 0.5, 0.0, 0.1728], ["N", 0.6667, 0.3333, 0.1728], ["N", 0.8333, 0.6667, 0.1728], ["N", 0.8333, 0.1667, 0.1728], ["Ga", 0.0, 0.5, 0.2129], ["Ga", 0.1667, 0.8333, 0.2129], ["Ga", 0.0, 0.0, 0.2129], ["Ga", 0.1667, 0.3333, 0.2129], ["Ga", 0.3333, 0.6667, 0.2129], ["Ga", 0.3333, 0.1667, 0.2129], ["Ga", 0.5, 0.5, 0.2129], ["Ga", 0.6667, 0.8333, 0.2129], ["Ga", 0.5, 0.0, 0.2129], ["Ga", 0.6667, 0.3333, 0.2129], ["Ga", 0.8333, 0.6667, 0.2129], ["Ga", 0.8333, 0.1667, 0.2129], ["N", 0.1667, 0.6667, 0.2261], ["N", 0.3333, 1.0, 0.2261], ["N", 0.1667, 0.1667, 0.2261], ["N", 0.3333, 0.5, 0.2261], ["N", 0.5, 0.8333, 0.2261], ["N", 0.5, 0.3333, 0.2261], ["N", 0.6667, 0.6667, 0.2261], ["N", 0.8333, 1.0, 0.2261], ["N", 0.6667, 0.1667, 0.2261], ["N", 0.8333, 0.5, 0.2261], ["N", 0.0, 0.8333, 0.2261], ["N", 1.0, 0.3333, 0.2261], ["H", 0.3333, 1.0, 0.247], ["H", 0.1667, 0.1667, 0.247], ["H", 0.3333, 0.5, 0.247], ["H", 0.5, 0.8333, 0.247], ["H", 0.6667, 0.6667, 0.247], ["H", 0.6667, 0.1667, 0.247], ["H", 0.8333, 0.5, 0.247], ["H", 0.0, 0.8333, 0.247], ["H", 1.0, 0.3333, 0.247], ["N", 0.0876, 0.4251, 0.9668], ["Y", 0.0342, 0.1674, 0.6292], ["N", 0.3715, 0.0973, 0.96], ["Y", 0.1641, 0.6314, 0.942], ["O", 0.0635, 0.2848, 0.764], ["N", 0.1865, 0.6684, 0.8593], ["O", 0.7409, 0.1232, 0.803], ["La", 0.6555, 0.5216, 0.6389], ["N", 0.1505, 0.3882, 0.615], ["Y", 0.5062, 0.6494, 0.9382], ["N", 0.5032, 0.0461, 0.617], ["O", 0.2689, 0.244, 0.908], ["O", 0.9222, 0.0125, 0.6623], ["O", 0.186, 0.8112, 0.6122], ["Y", 0.7405, 0.2321, 0.6383], ["N", 0.9516, 0.9671, 0.7201], ["N", 0.1083, 0.3179, 0.8569], ["O", 0.514, 0.7259, 0.8101], ["Y", 0.8516, 0.6245, 0.935], ["Y", 0.0508, 0.9469, 0.6833], ["O", 0.4232, 0.4504, 0.9611], ["O", 0.7005, 0.4432, 0.8063], ["N", 0.9515, 0.8583, 0.9103], ["La", 0.6037, 0.0323, 0.7592], ["O", 0.3063, 0.5364, 0.7348], ["O", 0.1617, 0.8542, 0.8006], ["La", 0.67, 0.075, 0.8776], ["O", 0.8997, 0.4414, 0.6568], ["Y", 0.7706, 0.9743, 0.6969], ["Y", 0.1442, 0.9578, 0.941], ["O", 0.6846, 0.8002, 0.9625], ["N", 0.5004, 0.7398, 0.6081], ["Y", 0.5462, 0.5336, 0.8178], ["O", 0.7634, 0.1061, 0.9639], ["O", 0.1968, 0.1083, 0.7677], ["O", 0.4017, 0.9785, 0.7211], ["Y", 0.3558, 0.7525, 0.709], ["Y", 0.7433, 0.9047, 0.8176], ["La", 0.8983, 0.5322, 0.6996], ["N", 0.65, 0.0824, 0.675], ["O", 0.8601, 0.6652, 0.6132], ["Y", 0.8401, 0.9814, 0.9385], ["O", 0.9938, 0.7329, 0.671], ["La", 0.4865, 0.1689, 0.6948], ["O", 0.3749, 0.733, 0.9623], ["O", 0.2802, 0.5404, 0.9119], ["O", 0.1311, 0.6795, 0.7279], ["La", 0.2164, 0.0873, 0.8162], ["Y", 0.8237, 0.2944, 0.939], ["O", 0.7588, 0.7126, 0.8275], ["Y", 0.3226, 0.3783, 0.8709], ["Y", 0.0753, 0.4925, 0.7548], ["O", 0.4664, 0.5191, 0.6657], ["La", 0.5344, 0.553, 0.7073], ["O", 0.4914, 0.5969, 0.8646], ["Y", 0.1049, 0.8014, 0.8809], ["N", 0.7765, 0.9403, 0.8647], ["O", 0.9428, 0.1959, 0.9144], ["Y", 0.5201, 0.8935, 0.6425], ["O", 0.8978, 0.6416, 0.8657], ["N", 0.5011, 0.4963, 0.7724], ["La", 0.0119, 0.0759, 0.8761], ["O", 0.677, 0.3569, 0.6138], ["Y", 0.6287, 0.2189, 0.8209], ["O", 0.5453, 0.8515, 0.9108], ["Y", 0.4684, 0.9683, 0.9386], ["O", 0.648, 0.5866, 0.9154], ["N", 0.0422, 0.0754, 0.9599], ["O", 0.0574, 0.5233, 0.7969], ["Y", 0.9689, 0.0494, 0.7619], ["O", 0.8408, 0.1482, 0.6128], ["La", 0.9824, 0.2839, 0.8144], ["N", 0.6157, 0.167, 0.9164], ["O", 0.3967, 0.3144, 0.8347], ["O", 0.4964, 0.0105, 0.8423], ["O", 0.9826, 0.0575, 0.8105], ["N", 0.0515, 0.7445, 0.9631], ["Y", 0.382, 0.7064, 0.8816], ["N", 0.3953, 0.8332, 0.769], ["Y", 0.1519, 0.2987, 0.938], ["Y", 0.6292, 0.3871, 0.7628], ["O", 0.839, 0.4254, 0.744], ["O", 0.8276, 0.3132, 0.8492], ["O", 0.2788, 0.0701, 0.6708], ["O", 0.9646, 0.516, 0.9163], ["O", 0.6737, 0.4643, 0.6878], ["Y", 0.5129, 0.7071, 0.7642], ["N", 0.7232, 0.413, 0.9592], ["O", 0.1405, 0.9792, 0.8571], ["O", 0.452, 0.3128, 0.7276], ["O", 0.4688, 0.4588, 0.612], ["N", 0.1518, 0.0765, 0.6065], ["Y", 0.744, 0.7197, 0.8758], ["O", 0.3377, 0.7236, 0.6636], ["N", 0.5762, 0.7884, 0.7155], ["O", 0.7302, 0.9121, 0.7704], ["La", 0.9235, 0.6292, 0.82], ["Y", 0.019, 0.6418, 0.6345], ["Y", 0.0199, 0.4518, 0.8749], ["O", 0.5313, 0.1767, 0.7794], ["La", 0.3324, 0.7927, 0.8166], ["O", 0.2619, 0.8461, 0.9162], ["Y", 0.2979, 0.3375, 0.7531], ["La", 0.2213, 0.8974, 0.7538], ["Y", 0.2945, 0.0212, 0.628], ["Y", 0.3504, 0.5486, 0.6338], ["La", 0.506, 0.307, 0.9327]]}, "structure_after_r2scan": {"lattice_angstrom": [[9.567, 5.524, 0.0], [-9.567, 5.524, 0.0], [0.0, 0.0, 48.788]], "sites_fractional": [["Ga", 0.001, 0.4976, 0.5677], ["Ga", 0.168, 0.8299, 0.5747], ["Ga", 0.0183, 0.0074, 0.5746], ["Ga", 0.1683, 0.3488, 0.5773], ["Ga", 0.3591, 0.6824, 0.576], ["Ga", 0.3093, 0.165, 0.5742], ["Ga", 0.4958, 0.4949, 0.5749], ["Ga", 0.6449, 0.8211, 0.5777], ["Ga", 0.5013, 0.0112, 0.5785], ["Ga", 0.6631, 0.3324, 0.576], ["Ga", 0.8363, 0.6706, 0.5757], ["Ga", 0.8317, 0.1593, 0.5749], ["N", 0.1743, 0.6652, 0.5627], ["N", 0.3294, 0.0036, 0.563], ["N", 0.1615, 0.1834, 0.5586], ["N", 0.337, 0.5074, 0.5616], ["N", 0.5035, 0.8521, 0.5598], ["N", 0.4931, 0.3255, 0.5625], ["N", 0.6659, 0.6645, 0.5632], ["N", 0.8319, 0.9885, 0.5647], ["N", 0.6701, 0.1705, 0.5627], ["N", 0.8331, 0.5015, 0.562], ["N", 0.0032, 0.833, 0.5619], ["N", 0.9949, 0.3289, 0.561], ["Ga", 0.1704, 0.6685, 0.5215], ["Ga", 0.3345, 0.0012, 0.5226], ["Ga", 0.1666, 0.1691, 0.5204], ["Ga", 0.3331, 0.5003, 0.5221], ["Ga", 0.5008, 0.8363, 0.5214], ["Ga", 0.4986, 0.3319, 0.5223], ["Ga", 0.6663, 0.6669, 0.5227], ["Ga", 0.8326, 0.9969, 0.5233], ["Ga", 0.6663, 0.1662, 0.5226], ["Ga", 0.8312, 0.4999, 0.5214], ["Ga", 0.0003, 0.8334, 0.5219], ["Ga", 1.0, 0.3302, 0.5211], ["N", 0.0, 0.5, 0.5087], ["N", 0.1667, 0.8333, 0.5087], ["N", 0.0, 0.0, 0.5087], ["N", 0.1667, 0.3333, 0.5087], ["N", 0.3333, 0.6667, 0.5087], ["N", 0.3333, 0.1667, 0.5087], ["N", 0.5, 0.5, 0.5087], ["N", 0.6667, 0.8333, 0.5087], ["N", 0.5, 0.0, 0.5087], ["N", 0.6667, 0.3333, 0.5087], ["N", 0.8333, 0.6667, 0.5087], ["N", 0.8333, 0.1667, 0.5087], ["Ga", 0.0, 0.5, 0.4686], ["Ga", 0.1667, 0.8333, 0.4686], ["Ga", 0.0, 0.0, 0.4686], ["Ga", 0.1667, 0.3333, 0.4686], ["Ga", 0.3333, 0.6667, 0.4686], ["Ga", 0.3333, 0.1667, 0.4686], ["Ga", 0.5, 0.5, 0.4686], ["Ga", 0.6667, 0.8333, 0.4686], ["Ga", 0.5, 0.0, 0.4686], ["Ga", 0.6667, 0.3333, 0.4686], ["Ga", 0.8333, 0.6667, 0.4686], ["Ga", 0.8333, 0.1667, 0.4686], ["N", 0.1667, 0.6667, 0.4555], ["N", 0.3333, 1.0, 0.4555], ["N", 0.1667, 0.1667, 0.4555], ["N", 0.3333, 0.5, 0.4555], ["N", 0.5, 0.8333, 0.4555], ["N", 0.5, 0.3333, 0.4555], ["N", 0.6667, 0.6667, 0.4555], ["N", 0.8333, 1.0, 0.4555], ["N", 0.6667, 0.1667, 0.4555], ["N", 0.8333, 0.5, 0.4555], ["N", 0.0, 0.8333, 0.4555], ["N", 1.0, 0.3333, 0.4555], ["Ga", 0.1667, 0.6667, 0.4154], ["Ga", 0.3333, 1.0, 0.4154], ["Ga", 0.1667, 0.1667, 0.4154], ["Ga", 0.3333, 0.5, 0.4154], ["Ga", 0.5, 0.8333, 0.4154], ["Ga", 0.5, 0.3333, 0.4154], ["Ga", 0.6667, 0.6667, 0.4154], ["Ga", 0.8333, 1.0, 0.4154], ["Ga", 0.6667, 0.1667, 0.4154], ["Ga", 0.8333, 0.5, 0.4154], ["Ga", 0.0, 0.8333, 0.4154], ["Ga", 1.0, 0.3333, 0.4154], ["N", 0.0, 0.5, 0.4023], ["N", 0.1667, 0.8333, 0.4023], ["N", 0.0, 0.0, 0.4023], ["N", 0.1667, 0.3333, 0.4023], ["N", 0.3333, 0.6667, 0.4023], ["N", 0.3333, 0.1667, 0.4023], ["N", 0.5, 0.5, 0.4023], ["N", 0.6667, 0.8333, 0.4023], ["N", 0.5, 0.0, 0.4023], ["N", 0.6667, 0.3333, 0.4023], ["N", 0.8333, 0.6667, 0.4023], ["N", 0.8333, 0.1667, 0.4023], ["Ga", 0.0, 0.5, 0.3622], ["Ga", 0.1667, 0.8333, 0.3622], ["Ga", 0.0, 0.0, 0.3622], ["Ga", 0.1667, 0.3333, 0.3622], ["Ga", 0.3333, 0.6667, 0.3622], ["Ga", 0.3333, 0.1667, 0.3622], ["Ga", 0.5, 0.5, 0.3622], ["Ga", 0.6667, 0.8333, 0.3622], ["Ga", 0.5, 0.0, 0.3622], ["Ga", 0.6667, 0.3333, 0.3622], ["Ga", 0.8333, 0.6667, 0.3622], ["Ga", 0.8333, 0.1667, 0.3622], ["N", 0.1667, 0.6667, 0.349], ["N", 0.3333, 1.0, 0.349], ["N", 0.1667, 0.1667, 0.349], ["N", 0.3333, 0.5, 0.349], ["N", 0.5, 0.8333, 0.349], ["N", 0.5, 0.3333, 0.349], ["N", 0.6667, 0.6667, 0.349], ["N", 0.8333, 1.0, 0.349], ["N", 0.6667, 0.1667, 0.349], ["N", 0.8333, 0.5, 0.349], ["N", 0.0, 0.8333, 0.349], ["N", 1.0, 0.3333, 0.349], ["H", 0.3333, 1.0, 0.3281], ["H", 0.1667, 0.1667, 0.3281], ["H", 0.3333, 0.5, 0.3281], ["H", 0.5, 0.8333, 0.3281], ["H", 0.6667, 0.6667, 0.3281], ["H", 0.6667, 0.1667, 0.3281], ["H", 0.8333, 0.5, 0.3281], ["H", 0.0, 0.8333, 0.3281], ["H", 1.0, 0.3333, 0.3281], ["Ga", 0.0072, 0.4837, 0.9996], ["Ga", 0.147, 0.8163, 0.0001], ["Ga", 0.0092, 0.0171, 0.9987], ["Ga", 0.1576, 0.3433, 0.0001], ["Ga", 0.3393, 0.6749, 0.0001], ["Ga", 0.3355, 0.1522, 0.997], ["Ga", 0.4878, 0.4854, 0.9988], ["Ga", 0.6714, 0.8258, 0.9998], ["Ga", 0.4953, 0.0029, 0.0064], ["Ga", 0.677, 0.3471, 0.9966], ["Ga", 0.8573, 0.6704, 0.9991], ["Ga", 0.8214, 0.1533, 0.001], ["N", 0.167, 0.661, 0.0131], ["N", 0.3197, 0.9838, 0.0148], ["N", 0.1798, 0.1801, 0.0119], ["N", 0.3334, 0.5055, 0.0131], ["N", 0.5085, 0.8382, 0.0132], ["N", 0.5003, 0.3262, 0.0114], ["N", 0.6688, 0.654, 0.0107], ["N", 0.8327, 0.9937, 0.0134], ["N", 0.6631, 0.1718, 0.013], ["N", 0.8467, 0.5012, 0.013], ["N", 0.0004, 0.8456, 0.0145], ["N", 0.9855, 0.315, 0.0162], ["Ga", 0.1665, 0.666, 0.0531], ["Ga", 0.3297, 0.9984, 0.0542], ["Ga", 0.169, 0.1689, 0.0521], ["Ga", 0.3333, 0.5003, 0.053], ["Ga", 0.5013, 0.8328, 0.0537], ["Ga", 0.5, 0.3318, 0.0519], ["Ga", 0.6674, 0.6639, 0.0519], ["Ga", 0.8342, 0.9993, 0.0531], ["Ga", 0.6683, 0.1699, 0.0534], ["Ga", 0.8351, 0.5, 0.0528], ["Ga", 0.9996, 0.8355, 0.0536], ["Ga", 0.9985, 0.3316, 0.0546], ["N", 0.0, 0.5, 0.0664], ["N", 0.1667, 0.8333, 0.0664], ["N", 0.0, 0.0, 0.0664], ["N", 0.1667, 0.3333, 0.0664], ["N", 0.3333, 0.6667, 0.0664], ["N", 0.3333, 0.1667, 0.0664], ["N", 0.5, 0.5, 0.0664], ["N", 0.6667, 0.8333, 0.0664], ["N", 0.5, 0.0, 0.0664], ["N", 0.6667, 0.3333, 0.0664], ["N", 0.8333, 0.6667, 0.0664], ["N", 0.8333, 0.1667, 0.0664], ["Ga", 0.0, 0.5, 0.1065], ["Ga", 0.1667, 0.8333, 0.1065], ["Ga", 0.0, 0.0, 0.1065], ["Ga", 0.1667, 0.3333, 0.1065], ["Ga", 0.3333, 0.6667, 0.1065], ["Ga", 0.3333, 0.1667, 0.1065], ["Ga", 0.5, 0.5, 0.1065], ["Ga", 0.6667, 0.8333, 0.1065], ["Ga", 0.5, 0.0, 0.1065], ["Ga", 0.6667, 0.3333, 0.1065], ["Ga", 0.8333, 0.6667, 0.1065], ["Ga", 0.8333, 0.1667, 0.1065], ["N", 0.1667, 0.6667, 0.1196], ["N", 0.3333, 1.0, 0.1196], ["N", 0.1667, 0.1667, 0.1196], ["N", 0.3333, 0.5, 0.1196], ["N", 0.5, 0.8333, 0.1196], ["N", 0.5, 0.3333, 0.1196], ["N", 0.6667, 0.6667, 0.1196], ["N", 0.8333, 1.0, 0.1196], ["N", 0.6667, 0.1667, 0.1196], ["N", 0.8333, 0.5, 0.1196], ["N", 0.0, 0.8333, 0.1196], ["N", 1.0, 0.3333, 0.1196], ["Ga", 0.1667, 0.6667, 0.1597], ["Ga", 0.3333, 1.0, 0.1597], ["Ga", 0.1667, 0.1667, 0.1597], ["Ga", 0.3333, 0.5, 0.1597], ["Ga", 0.5, 0.8333, 0.1597], ["Ga", 0.5, 0.3333, 0.1597], ["Ga", 0.6667, 0.6667, 0.1597], ["Ga", 0.8333, 1.0, 0.1597], ["Ga", 0.6667, 0.1667, 0.1597], ["Ga", 0.8333, 0.5, 0.1597], ["Ga", 0.0, 0.8333, 0.1597], ["Ga", 1.0, 0.3333, 0.1597], ["N", 0.0, 0.5, 0.1728], ["N", 0.1667, 0.8333, 0.1728], ["N", 0.0, 0.0, 0.1728], ["N", 0.1667, 0.3333, 0.1728], ["N", 0.3333, 0.6667, 0.1728], ["N", 0.3333, 0.1667, 0.1728], ["N", 0.5, 0.5, 0.1728], ["N", 0.6667, 0.8333, 0.1728], ["N", 0.5, 0.0, 0.1728], ["N", 0.6667, 0.3333, 0.1728], ["N", 0.8333, 0.6667, 0.1728], ["N", 0.8333, 0.1667, 0.1728], ["Ga", 0.0, 0.5, 0.2129], ["Ga", 0.1667, 0.8333, 0.2129], ["Ga", 0.0, 0.0, 0.2129], ["Ga", 0.1667, 0.3333, 0.2129], ["Ga", 0.3333, 0.6667, 0.2129], ["Ga", 0.3333, 0.1667, 0.2129], ["Ga", 0.5, 0.5, 0.2129], ["Ga", 0.6667, 0.8333, 0.2129], ["Ga", 0.5, 0.0, 0.2129], ["Ga", 0.6667, 0.3333, 0.2129], ["Ga", 0.8333, 0.6667, 0.2129], ["Ga", 0.8333, 0.1667, 0.2129], ["N", 0.1667, 0.6667, 0.2261], ["N", 0.3333, 1.0, 0.2261], ["N", 0.1667, 0.1667, 0.2261], ["N", 0.3333, 0.5, 0.2261], ["N", 0.5, 0.8333, 0.2261], ["N", 0.5, 0.3333, 0.2261], ["N", 0.6667, 0.6667, 0.2261], ["N", 0.8333, 1.0, 0.2261], ["N", 0.6667, 0.1667, 0.2261], ["N", 0.8333, 0.5, 0.2261], ["N", 0.0, 0.8333, 0.2261], ["N", 1.0, 0.3333, 0.2261], ["H", 0.3333, 1.0, 0.247], ["H", 0.1667, 0.1667, 0.247], ["H", 0.3333, 0.5, 0.247], ["H", 0.5, 0.8333, 0.247], ["H", 0.6667, 0.6667, 0.247], ["H", 0.6667, 0.1667, 0.247], ["H", 0.8333, 0.5, 0.247], ["H", 0.0, 0.8333, 0.247], ["H", 1.0, 0.3333, 0.247], ["N", 0.0918, 0.4221, 0.9678], ["Y", 0.0344, 0.1608, 0.6297], ["N", 0.3635, 0.083, 0.9616], ["Y", 0.1524, 0.6157, 0.9426], ["O", 0.0676, 0.2689, 0.7652], ["N", 0.1799, 0.6504, 0.8611], ["O", 0.7458, 0.1091, 0.8044], ["La", 0.6527, 0.5107, 0.6396], ["N", 0.1538, 0.3802, 0.6151], ["Y", 0.4975, 0.6407, 0.9387], ["N", 0.5022, 0.0414, 0.6172], ["O", 0.2692, 0.2315, 0.9102], ["O", 0.9204, 0.0005, 0.6621], ["O", 0.1809, 0.8058, 0.6125], ["Y", 0.7426, 0.2266, 0.6385], ["N", 0.9492, 0.971, 0.7197], ["N", 0.1194, 0.3091, 0.8577], ["O", 0.5088, 0.7012, 0.8108], ["Y", 0.8415, 0.6087, 0.9334], ["Y", 0.048, 0.9385, 0.6842], ["O", 0.4214, 0.445, 0.9617], ["O", 0.699, 0.4268, 0.8055], ["N", 0.945, 0.8522, 0.9109], ["La", 0.6035, 0.0136, 0.7597], ["O", 0.3037, 0.5144, 0.7351], ["O", 0.1575, 0.8303, 0.8011], ["La", 0.6272, 0.0238, 0.8779], ["O", 0.9062, 0.4355, 0.6559], ["Y", 0.7665, 0.9614, 0.6961], ["Y", 0.1285, 0.9456, 0.9421], ["O", 0.6717, 0.8024, 0.9618], ["N", 0.5018, 0.7378, 0.608], ["Y", 0.5471, 0.5121, 0.8177], ["O", 0.7694, 0.1071, 0.9644], ["O", 0.1922, 0.0846, 0.7678], ["O", 0.4009, 0.9592, 0.7206], ["Y", 0.3571, 0.7373, 0.7086], ["Y", 0.7416, 0.8853, 0.8179], ["La", 0.8992, 0.5156, 0.6996], ["N", 0.6531, 0.0751, 0.6749], ["O", 0.8554, 0.6617, 0.6133], ["Y", 0.8389, 0.9782, 0.939], ["O", 0.982, 0.7217, 0.6723], ["La", 0.4855, 0.1531, 0.6948], ["O", 0.3661, 0.728, 0.9624], ["O", 0.263, 0.5215, 0.9144], ["O", 0.1303, 0.6598, 0.7268], ["La", 0.2134, 0.0572, 0.8163], ["Y", 0.8088, 0.2787, 0.9376], ["O", 0.7565, 0.6918, 0.8284], ["Y", 0.3234, 0.3296, 0.8691], ["Y", 0.0828, 0.4769, 0.7544], ["O", 0.4579, 0.5005, 0.6658], ["La", 0.5283, 0.5326, 0.7074], ["O", 0.4829, 0.5499, 0.8641], ["Y", 0.1045, 0.7938, 0.8818], ["N", 0.7608, 0.9181, 0.8651], ["O", 0.9411, 0.1908, 0.9139], ["Y", 0.5207, 0.8884, 0.6424], ["O", 0.8931, 0.6303, 0.8692], ["N", 0.5017, 0.4785, 0.7721], ["La", 0.9974, 0.0595, 0.8759], ["O", 0.6794, 0.3513, 0.6136], ["Y", 0.6291, 0.2048, 0.8203], ["O", 0.5064, 0.8204, 0.9076], ["Y", 0.4458, 0.9488, 0.9387], ["O", 0.6405, 0.5824, 0.9162], ["N", 0.0366, 0.07, 0.9606], ["O", 0.0826, 0.5181, 0.7967], ["Y", 0.9685, 0.0348, 0.7628], ["O", 0.8416, 0.1424, 0.6129], ["La", 0.9907, 0.2737, 0.8147], ["N", 0.5995, 0.145, 0.9162], ["O", 0.4061, 0.2818, 0.8327], ["O", 0.4854, 0.994, 0.84], ["O", 0.9805, 0.0395, 0.8121], ["N", 0.0198, 0.727, 0.9663], ["Y", 0.365, 0.6517, 0.8794], ["N", 0.3949, 0.8143, 0.7685], ["Y", 0.1489, 0.295, 0.9373], ["Y", 0.6311, 0.3711, 0.7622], ["O", 0.8429, 0.4118, 0.7439], ["O", 0.8547, 0.3459, 0.8439], ["O", 0.2739, 0.0578, 0.6707], ["O", 0.9573, 0.4997, 0.9168], ["O", 0.6706, 0.4448, 0.6874], ["Y", 0.5138, 0.689, 0.7642], ["N", 0.7181, 0.4025, 0.9588], ["O", 0.1481, 0.982, 0.8603], ["O", 0.4509, 0.292, 0.7281], ["O", 0.4737, 0.4601, 0.6117], ["N", 0.1516, 0.0732, 0.6065], ["Y", 0.7376, 0.7026, 0.876], ["O", 0.3404, 0.7172, 0.6631], ["N", 0.575, 0.7699, 0.7149], ["O", 0.7282, 0.8899, 0.7714], ["La", 0.9155, 0.5898, 0.8237], ["Y", 0.0137, 0.6398, 0.6353], ["Y", 0.0189, 0.4333, 0.8763], ["O", 0.5376, 0.1631, 0.7789], ["La", 0.3171, 0.7566, 0.8157], ["O", 0.2353, 0.8348, 0.9199], ["Y", 0.2978, 0.3161, 0.7538], ["La", 0.2223, 0.8766, 0.7539], ["Y", 0.2923, 0.0158, 0.628], ["Y", 0.351, 0.5436, 0.634], ["La", 0.4948, 0.2918, 0.9344]]}, "definitions": "The barrier for holes is the channel's valence edge less the insulator's, and that for electrons is the insulator's conduction edge less the channel's. By our own rule, the glass's valence edge passes over one filled level for every 20 anions, which in oxides usually puts it 0.2 to 0.7 eV under the highest, and with nitrogen can put it further. Its conduction edge passes over up to as many empty levels that are spread over fewer than ten atoms.", "run_times": ["r²SCAN and HSE06 on the channel's crystal (4 atoms): 11 s on 16 vCPUs (Intel Xeon).", "melt, quench and vibrations of the glass with PET-MAD, 6 runs (99 atoms): 1,028 to 2,848 s each on 4 vCPUs (AMD EPYC, Intel Xeon).", "r²SCAN relaxation of the glass in the DFT code, 6 runs (99 atoms): 327 to 787 s each on 16 vCPUs (AMD EPYC, Intel Xeon).", "levels of the glass in the DFT code, once with HSE06 and twice with dielectric-dependent PBE0, 6 runs (99 atoms): 274 to 554 s each on 16 vCPUs (AMD EPYC, Intel Xeon).", "melt and quench of the insulator on the channel with PET-MAD, 10 runs (275 atoms): 1,090 to 7,419 s each on 16 vCPUs (AMD EPYC).", "r²SCAN relaxation of the stack in the DFT code, 10 runs (365 atoms): 474 to 1,886 s each on 16 vCPUs (AMD EPYC, Intel Xeon)."]}